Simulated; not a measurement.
{"formula": "La2MgAl2", "space_group": "P4/mbm", "property": "optical response and colour of a metal", "method": {"name": "r²SCAN", "program": "dft", "known_error": "In our tests on 21 metals, its reflectance near 633 nm missed the measured one by 4 percentage points in the median, but by 19 to 28 in copper, TiN and AuAl₂, and in an earlier test by 38 in VN."}, "notes": ["The spectrum is that of independent particles, without local fields or spin–orbit coupling. The free electrons' damping isn't calculated, but taken as 0.1 eV. The transitions between bands are smeared by 0.1 eV, and their lifetimes, which would smooth peaks and dips, are left out.", "A reflectance is a flat surface's at normal incidence, and the colour is that of its mirror reflection in daylight. They and ε are means over polarisations. The film is free-standing and has that mean ε, and the sunlight is AM1.5G. The sphere is far smaller than the wavelength, and a value for a range is a mean over photon energy.", "These are the figures of the magnetic order that is given, and can change much with that order. The plasma energy and colour can be far off if the moments are false. r²SCAN misplaces the f levels of La, so the transitions from or to them are unreliable.", "The lowest plasmon is taken as the first energy at which ε₁ rises through zero with an ε₂ under 2, or under 5 if that zero is sharp. The strongest peak of energy loss can lie far higher. Over 8 eV ε₁ often grazes zero, so the plasmon can be many eV wide, and another zero could have counted. Its energy hasn't been tested against measurement."], "caution": "The crystal's structure or ground state is in some doubt; see the notes after the results.", "values": {"unscreened_plasma_energy_of_free_electrons_eV": 2.68, "least_unscreened_plasma_energy_over_polarisations_eV": 2.16, "polarisation_of_plasmon_and_onset": "across c", "lowest_plasmon_eV": 11.79, "interband_onset_eV": null, "reflectance_percent": {"450 nm": 58, "550 nm": 58, "633 nm": 56, "650 nm": 56}, "permittivity_at_633_nm": {"ε1": -2.6, "ε2": 20}, "interband_ε2": {"0.5 eV": 65, "0.75 eV": 40, "1 eV": 30, "1.25 eV": 26, "1.5 eV": 23, "2 eV": 19, "3 eV": 8.5, "5 eV": 7.6}, "plasmonic_quality_−ε1/ε2_at_633_nm": 0.14, "colour_CIELAB": {"L*": 81, "a*": -1, "b*": -1, "C*": 1}, "sunlight_absorbed_by_an_opaque_piece_percent": 41, "daylight_through_a_10_nm_film_percent": 24, "width_of_hyperbolic_range_eV": 0.0, "absorption_of_a_small_sphere_in_water_um2_per_um3": {"400 to 700 nm": 19, "700 to 1350 nm": 5.8}, "mean_interband_ε2_from_800_to_2500_nm": 34}, "structure": {"cell": {"a": 7.671, "c": 4.818}, "sites": [["La", "4g", 0.1679, 0.6679, 0], ["Mg", "2b", 0, 0, 0.5], ["Al", "4h", 0.3738, 0.8738, 0.5]], "relaxed_in": "r²SCAN", "starting_structure": "a calculated one from the Alexandria database"}, "ground_state": {"method": "r²SCAN", "program": "dft", "energy_above_hull_meV_per_atom": 77, "magnetic_order": "ferromagnetic"}, "notes_on_the_results": {"notes": ["The free electrons' plasma energy is 2.68 eV (2.9 across c and 2.2 along c). The plasmon is given for light polarised across c, where the crystal conducts best. That polarisation's ε₁ first rises through zero at 1.43 eV, but with an ε₂ of 24 that is too damped to count as a plasmon. The lowest zero that is sharp, or has little loss, is the plasmon at 11.79 eV.", "Up to 8 eV, the mean ε₂ of the transitions between bands has a local peak of 8.7 at 4.7 eV. For light polarised across c, the ε₂ of the transitions between bands is already over 1 at 0.3 eV, the lowest energy that is looked at, so no onset is given. A clear window, in which it stays under 1 just above the plasmon, is looked for only where the plasmon lies under 5 eV.", "At 633 nm, by axis, ε is −5.9 + 20i across c and 3.8 + 18i along c. Depending on the polarisation, it reflects 60% across c and 49% along c, a contrast of 11 points.", "Between 0.5 and 5 eV, a small sphere of it in water absorbs with its most prominent peak at 3.52 eV, where its cross-section for each volume is 67 μm² per μm³ and ε is −2.9 + 4.9i for the polarisation that absorbs most. The sphere's plasmon needs ε₁ near −3.5 and a small ε₂.", "From 3.60 eV to 4.54 eV, ε₁ is negative for one polarisation and positive for another, and that is the widest of several such stretches. But to count as hyperbolic it has to be larger in size than ε₂ in both, and no such range is 0.05 eV wide. Within that stretch it comes nearest at 3.79 eV, where ε is −1.2 + 4.9i across c and 1.5 + 6.1i along c.", "The remaining notes are on the crystal's structure and ground state.", "DFT often gives a metal weak moments that the real one lacks, so this one's may not be real."]}, "run_times": {"this_property": ["r²SCAN single point with independent-particle optics (10 atoms, 300 k-points, 150-point k-mesh for the optics, 166 bands, k·p interpolation between the k-points, spin-polarised): 47 s on 16 vCPUs (Intel Xeon)."]}}